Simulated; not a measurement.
{"formula": "Ca6HfO8", "space_group": "Fm-3m", "property": "point defect", "of": {"defect": "Li on Ca's site"}, "method": {"name": "DD-RSH-CAM supercell at one k-point, with the atoms held where r²SCAN left them after a search in PBEsol, and corrected for its size", "program": "VASP 6.6.1, with our DFT code for the band gap and the permittivities, and pydefect 0.10.1 for the correction", "known_error": "Four deep acceptors' levels were 0.4 to 1.2 eV deeper than measured."}, "notes": ["This Li has no valence electron left to give once the defect's charge is −1, so at +1 the further holes are on the host's atoms. Only the nearest neighbours are listed, so longer bonds may be left out.", "The remaining notes are on the crystal's structure and ground state.", "The gap in r²SCAN is typically 20 to 30% too narrow, by our tests."], "caution": "Some of these results are doubtful; see the notes after them.", "values": {"host_band_gap_eV": 7.77, "stable_charges": [1, 0, -1], "further_charges_may_be_stable": true, "transition_levels": [{"charges": "+1/0", "above_valence_band_eV": 1.67, "below_conduction_band_eV": 6.11}, {"charges": "0/-1", "above_valence_band_eV": 2.12, "below_conduction_band_eV": 5.65}]}, "structure": {"cell": {"a": 9.529}, "sites": [["Ca", "24d", 0, 0.25, 0.25], ["Hf", "4a", 0, 0, 0], ["O", "8c", 0.25, 0.25, 0.25], ["O", "24e", 0.2202, 0, 0]], "relaxed_in": "r²SCAN", "starting_structure": "a calculated one from the Materials Project"}, "ground_state": {"method": "r²SCAN", "program": "our DFT code", "energy_above_hull_meV_per_atom": 12, "magnetic_order": "none"}, "notes_on_the_results": {"notes": ["Charges from +3 to −1 were calculated, in a supercell of 60 atoms whose images lie 9.5 Å apart. There, at one mean-value k-point, away from Γ, VASP relaxed 17 defect structures with PBEsol, and then, with r²SCAN, the best at each charge that the defect held. A relaxation stops, often at its first step in the second functional, once it is predicted to gain under 4 meV more in the first or 8 meV in the second, and that gain is counted. One that runs out of steps may have up to 50 meV left. The size correction (after Kumagai and Oba) uses a static permittivity of 12.4.", "VASP then ran DD-RSH-CAM on three of the defect's structures and on the perfect cell, with the atoms held. Those are the states that were stable in r²SCAN or might become so, and the hybrid hasn't tested any other charge. The valence-band top is the perfect cell's highest level, moved by r²SCAN's step from its k-point to the true top, and the gap of 7.8 eV is DD-RSH-CAM's by our DFT code. These values leave out spin–orbit coupling, which narrows the ground state's gap by 0.04 eV. DD-RSH-CAM's share of exact exchange falls from 100% at short range to 30% at long range, which is the inverse of the crystal's electronic permittivity, and is half way between at 0.3 Å. Where a band edge is made of d levels whose shell isn't full, DD-RSH-CAM's gap can be far too wide: by 1 to 3 eV in the monoxides from MnO to NiO (Liu et al., 2020, J. Phys.: Condens. Matter 32, 015502). In our tests it is 0.7 eV too wide in TiO₂, whose shell is empty, and in LiCoO₂, whose cobalt has no moment, it is 6.5 eV where HSE06 gives 4.2.", "As the Fermi level rises through the gap, the defect's charge goes from +1 to 0, then −1. (+1/0) lies 1.67 eV above the valence-band top and 6.11 eV below the conduction-band bottom. (0/−1) lies 2.12 eV above the valence-band top and 5.65 eV below the conduction-band bottom.", "Counting from the valence-band top, the study from r²SCAN's energies, in HSE06's gap of 5.8 eV, has (0/−1) at 1.15 eV. That puts (0/−1) 4.70 eV below HSE06's conduction-band bottom. That study's energy at a charge of 0 isn't plain r²SCAN's, whose self-interaction tends to spread a carrier. The trapped hole's energy is taken from its orbital, as calculated in the same structure without that carrier.", "At a charge of −1, it has 4 O at 2.19 to 2.57 Å, where Ca had 6 O at 2.39 Å (of which 2 O are now 2.71 Å away), and lies 0.3 Å off the site. At a charge of 0, with one unpaired electron and 74% of the atoms' spin on one O, it has 3 O at 2.02 to 2.32 Å, where Ca had 6 O at 2.39 Å (of which 3 O are now 2.59 to 3.01 Å away), and lies 0.5 Å off the site. At a charge of +1, it has 4 O at 1.89 to 2.13 Å, where Ca had 6 O at 2.39 Å (of which 2 O are now 2.95 Å away), and lies 0.6 Å off the site, and one O atom has moved 2.2 Å off its site, and two O have formed a bond of 1.49 Å.", "At a charge of +1, DD-RSH-CAM leaves a force of 1.2 eV/Å, net of any in the perfect cell, on an atom, so that state might gain up to some tenths of an eV by relaxing. With self-interaction taken out, the study in r²SCAN traps a hole 1.15 eV from the valence-band top, at a charge of 0. Methods can differ by half an eV or more on such a carrier, even on one structure.", "No starting structure put a second hole into the first one's distortion, so a state with two may lie lower than any here, which would deepen its level or add one.", "In the study in r²SCAN, the last hole at a charge of +1 is bound hardly more deeply, if at all, than one that traps itself in the perfect crystal, which gains 0.51 eV with its self-interaction avoided. So it may belong or pass to the host, and that charge may not be stable."]}, "run_times": {"this_property": ["Our DFT code, r²SCAN DFPT permittivity and Born charges with their ground state (15 atoms, 4×4×4 k-mesh, further k-points of its own for the field's response): 11 s on 16 vCPUs (AMD EPYC).", "Our DFT code, RPA@r²SCAN dielectric matrix at one q-point with its ground state (15 atoms, 4 k-points, 902 empty bands, 150 eV screening cutoff): 18 s on 16 vCPUs (AMD EPYC).", "Our DFT code, DD-RSH-CAM single point (15 atoms, 3×3×3 k-mesh): 22 s on 16 vCPUs (AMD EPYC).", "Our DFT code, r²SCAN single point (15 atoms, 4×4×4 k-mesh): 7 s on 4 vCPUs (AMD EPYC).", "Our DFT code, HSE06 single point (15 atoms, 3×3×3 k-mesh): 24 s on 16 vCPUs (AMD EPYC).", "Our DFT code, r²SCAN single point with band energies (15 atoms, 5×5×5 k-mesh, bands at 4 k-points): 7 s on 4 vCPUs (AMD EPYC).", "Our DFT code, r²SCAN DFPT Γ-point phonons, permittivity and Born charges with their ground state (15 atoms, 4×4×4 k-mesh, further k-points of its own for the field's response): 23 s on 16 vCPUs (AMD EPYC).", "pydefect, finite-size charge corrections, 31 runs: 2 to 5 s each on 4 vCPUs (AMD EPYC), summing to 90 s.", "Its runs, timed or not, include those on the perfect crystal, and the semilocal search for the defect's structures."]}}